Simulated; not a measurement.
{"formula": "AgAlP2S6", "space_group": "Fdd2", "property": "point defect", "of": {"defect": "Cl on S's site", "site": ["S", "16b", 0.0297, 0.265, 0.6643]}, "method": {"name": "r²SCAN supercell at one k-point, searched from several starting structures in PBEsol, corrected for its size, and set against HSE06's band edges", "program": "VASP 6.6.1, with our DFT code for the band edges and the permittivity, and pydefect 0.10.1 for the correction"}, "notes": ["The remaining notes are on the crystal's structure and ground state.", "r²SCAN puts Cu's and Ag's filled d levels too high, so such a compound's gap is typically 0.6 to 1.1 eV too narrow, and can close."], "caution": "Some of these results are doubtful; see the notes after them.", "values": {"host_band_gap_eV": 3.16, "stable_charges": [1, -1], "transition_levels": [{"charges": "+1/-1", "above_valence_band_eV": 1.52, "below_conduction_band_eV": 1.64}], "formation_energy_with_fermi_level_at_valence_band_top_eV": {"+1": -0.22, "-1": 2.83}, "formation_energy_with_fermi_level_in_mid_gap_eV": 1.25, "growth_for_these_energies": {"favours_the_defect": "most", "chemical_potentials_from_elements_at_0_K_eV": {"Cl": -1.39, "S": -0.32}, "in_equilibrium_with": ["solid PS (structure by analogy)", "solid Ag₂PS₃ from the Materials Project", "solid AlCl₃ from the Materials Project"]}}, "structure": {"cell": {"a": 7.941, "b": 10.835, "c": 20.786}, "sites": [["Ag", "8a", 0, 0, 0], ["Al", "8a", 0, 0, 0.3304], ["P", "16b", 0.1132, 0.4408, 0.671], ["S", "16b", 0.0054, 0.2762, 0.8421], ["S", "16b", 0.0205, 0.2442, 0.5043], ["S", "16b", 0.0297, 0.265, 0.6643]], "relaxed_in": "r²SCAN", "starting_structure": "a guess, made by putting other elements into another crystal's structure, and relaxing or resizing it with learned potentials"}, "ground_state": {"method": "r²SCAN", "program": "our DFT code", "energy_above_hull_meV_per_atom": 0, "magnetic_order": "none"}, "notes_on_the_results": {"notes": ["Charges from +1 to −1 were calculated, in a supercell of 60 atoms whose images lie 10.8 Å apart. There, at one mean-value k-point, away from Γ, VASP relaxed 13 defect structures with PBEsol, and then, with r²SCAN, the best at each charge that the defect held. A relaxation stops, often at its first step in the second functional, once it is predicted to gain under 4 meV more in the first or 8 meV in the second, and that gain is counted. One that runs out of steps may have up to 50 meV left. The size correction (after Kumagai and Oba) uses a static permittivity of 7.4 to 12.9 by axis. Of three sites it is on the one that is lowest at a charge of +1, by 0.05 and 0.13 eV in PBEsol. Its other charges were started only there, and on another site its levels may differ.", "Aligned by the mean electrostatic potential, HSE06's valence-band top lies 0.50 eV below r²SCAN's, and its conduction-band bottom 0.20 eV above r²SCAN's, whose gap is 2.46 eV with the supercell's settings. Unless it is said below, a deep level stays put while those edges move, so its depth changes by that edge's shift.", "The level (+1/−1) takes more than one electron at once (negative U), and there the charge 0 lies 0.10 eV higher with its hole self-trapped (and its self-interaction taken out).", "At a charge of +1, it has 1 P at 2.07 Å, where S had 1 P at 2.02 Å. At a charge of −1, it has 1 Al at 2.34 Å and 1 Ag at 2.85 Å, where S had 1 P at 2.02 Å, 1 Al at 2.48 Å and 1 Ag at 2.85 Å (of which 1 P is now 2.97 Å away), and lies 0.9 Å off the site.", "The following capture's numbers are only for information, and aren't settled, since one of its two states is never stable. At a charge of 0 the defect can capture an electron from the conduction-band bottom, which frees 1.74 eV. The atoms then move, by 6.0 amu^½ Å in mass-weighted distance, and give 0.80 eV to phonons, so the emission peaks at 0.93 eV. Of that relaxation, 0.16 eV is the correction for the cell's size, mostly for the ions' polarisation beyond it. The motion and its forces are only those within the cell. By the forces that set off that motion, the phonons' mean energy is 31 meV, and so the Huang–Rhys factor is 26. That makes the band 0.37 eV wide at half its height in the cold, and 0.51 eV at 300 K. The two states' parabolas cross 0.27 eV up, which is the classical barrier to capture without light. Any error in HSE06's gap passes into these energies. This capture is at the level (0/−1), 1.42 eV above the valence-band top and 1.74 eV below the conduction-band bottom. That isn't among the levels above, since the state at a charge of 0 misses being stable by 0.10 eV where it comes nearest. In that state the hole traps itself. 33% of its orbital is on one P, with 21% on one Cl, 14% on one S and 7% on one Ag nearby. The P's 2 bonds to S, of 2.07 Å, shorten by 0.05 Å, and its bond to P, of 2.22 Å, shortens by 0.01 Å. At one Cl, the angle between its two bonds opens from 151° to 166°. Of the atoms that hold it, one Cl and one S close from 4.88 to 4.35 Å.", "With the Fermi level at the valence-band top, the formation energy is 1.41 eV at a charge of 0. By these runs that charge is never stable.", "Cl₂ is taken as no richer than at 1000 K and 1 bar, and all else is at 0 K. With the Fermi level less than 0.22 eV above the valence-band top, or less than 0.33 eV below the conduction-band bottom, its energy is below zero, so it would form until it had pushed the Fermi level back.", "Only the nearest neighbours are listed, so longer bonds may be left out. HSE06 often makes so wide a gap too narrow, by a few tenths of an eV or, in the widest, by over 2 eV, so levels may lie further from one edge or both than is given, and one just inside the true gap may be missed. The edges' error also passes into the formation energies of charged states, and of those with a shallow or localised carrier.", "The remaining notes are on the crystal's structure and ground state.", "Only estimates put some other structures of this formula higher, so one may still be lower. They rest on stored DFT results in our DFT code's r²SCAN+rVV10, shifted by a fit to the scale of our DFT code's r²SCAN. Only the shift depends on structures that a learned potential relaxed."], "on_the_method": {"known_error": "Twenty donors' levels were 0.15 eV from measured ones on average, but the seven deeper than 0.1 eV were 0.4 off and the worst 1.4; formation energies were 0.5 eV off for Schottky and Frenkel pairs, nearly all in halides, and a like calculation of neutral oxygen vacancies was 0.8 eV off."}}, "run_times": {"this_property": ["Our DFT code, r²SCAN single point (20 atoms, 32 k-points): 20 s on 4 vCPUs (Intel Xeon).", "Our DFT code, HSE06 single point with band energies (20 atoms, 32 k-points, bands at 1 k-point): 3.0 min on 16 vCPUs (Intel Xeon).", "Our DFT code, r²SCAN single point with band energies (20 atoms, 63 k-points, bands at 4 k-points): 21 s on 4 vCPUs (Intel Xeon).", "Our DFT code, r²SCAN DFPT Γ-point phonons, permittivity and Born charges with their ground state (20 atoms, 32 k-points, further k-points of its own for the field's response): 69 s on 16 vCPUs (Intel Xeon).", "pydefect, finite-size charge corrections, 40 runs: 2 to 6 s each on 4 vCPUs (AMD EPYC), summing to 2.9 min.", "Its runs, timed or not, include those on the perfect crystal, and any on an element, but not those behind its hull of competing phases."]}}